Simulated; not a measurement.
{"formula": "Y2ZnO4", "space_group": "C2/m", "property": "point defect", "of": {"defect": "Li on Zn's site"}, "method": {"name": "r²SCAN supercell at one k-point, searched from several starting structures in PBEsol, corrected for its size, and set against HSE06's band edges", "program": "VASP 6.6.1, with our DFT code for the band edges and the permittivity, and pydefect 0.10.1 for the correction", "known_error": "Twenty-four acceptors' levels were 0.26 eV from measured ones on average, and mostly too deep, and localised holes were up to 0.8 eV too deep; formation energies were 0.5 eV off for Schottky and Frenkel pairs, nearly all in halides, and a like calculation of neutral oxygen vacancies was 0.8 eV off."}, "notes": ["Charges from +1 to −1 were calculated, in a supercell of 70 atoms whose images lie 9.7 Å apart. There, at one mean-value k-point, away from Γ, VASP relaxed nine defect structures with PBEsol, and then, with r²SCAN, the best at each charge that the defect held. A relaxation stops, often at its first step in the second functional, once it is predicted to gain under 4 meV more in the first or 8 meV in the second, and that gain is counted. One that runs out of steps may have up to 50 meV left. The size correction (after Kumagai and Oba) uses a static permittivity of 11 to 25 by axis.", "This Li has no valence electron left to give once the defect's charge is −1, so at +1 the further holes are on the host's atoms. Only the nearest neighbours are listed, so longer bonds may be left out. HSE06 often makes so wide a gap too narrow, by a few tenths of an eV or, in the widest, by over 2 eV, so levels may lie further from one edge or both than is given, and one just inside the true gap may be missed. The edges' error also passes into the formation energies of charged states, and of those with a shallow or localised carrier.", "The remaining notes are on the crystal's structure and ground state.", "The gap in r²SCAN is typically 20 to 30% too narrow, by our tests."], "caution": "Some of these results are doubtful; see the notes after them.", "values": {"host_band_gap_eV": 4.63, "stable_charges": [1, 0, -1], "transition_levels": [{"charges": "+1/0", "above_valence_band_eV": null, "below_conduction_band_eV": null}, {"charges": "0/-1", "above_valence_band_eV": 1.0, "below_conduction_band_eV": 3.63, "kind": "hole localised at the defect"}], "formation_energy_with_fermi_level_at_valence_band_top_eV": {"+1": 0.65, "0": 0.94, "-1": 1.94}, "formation_energy_with_fermi_level_in_mid_gap_eV": -0.38, "growth_for_these_energies": {"favours_the_defect": "most", "chemical_potentials_from_elements_at_0_K_eV": {"Li": -2.47, "Zn": -2.17}, "in_equilibrium_with": ["the phases into which the crystal would decompose, in its place", "O₂ gas at 1000 K and 1 bar", "solid ZnO from the Materials Project", "solid Li₁₀Zn₄O₉ from the Materials Project"]}, "unpaired_electrons": {"+1": 0, "0": 1, "-1": 0}, "capture_of_a_carrier": {"charge_before": 0, "captures": "electron", "zero_phonon_line_eV": 3.63, "relaxation_energy_eV": 1.3, "mean_phonon_energy_meV": 52, "huang_rhys_factor": 24.8, "classical_barrier_to_nonradiative_capture_eV": 1.05, "emission_peak_if_radiative_eV": 2.33, "emission_width_at_300_K_eV": 0.7}}, "structure": {"cell": {"a": 13.357, "b": 3.541, "c": 9.724, "beta": 121.08}, "sites": [["Y", "4i", 0.1132, 0, 0.4517], ["Y", "4i", 0.3433, 0, 0.1874], ["Zn", "4i", 0.349, 0, 0.7898], ["O", "4i", 0.0809, 0, 0.6544], ["O", "4i", 0.2548, 0, 0.3677], ["O", "4i", 0.298, 0, 0.9326], ["O", "4i", 0.4546, 0, 0.7211]], "relaxed_in": "r²SCAN", "starting_structure": "a guess, made by putting other elements into another crystal's structure, and relaxing or resizing it with learned potentials"}, "ground_state": {"method": "r²SCAN", "program": "our DFT code", "energy_above_hull_meV_per_atom": 63, "magnetic_order": "none"}, "notes_on_the_results": {"notes": ["Aligned by the mean electrostatic potential, HSE06's valence-band top lies 0.76 eV below r²SCAN's, and its conduction-band bottom 0.33 eV above r²SCAN's, whose gap is 3.53 eV with the supercell's settings. Unless it is said below, a deep level stays put while those edges move, so its depth changes by that edge's shift.", "The level (+1/0) isn't settled, since if the localised hole comes out too deep, it comes out too near the valence band. The crossing (+1/−1) doesn't depend on that, and lies 0.64 eV above the valence-band top. At the level (0/−1) the hole is localised on a pair of O that were 2.74 Å apart. Its energy is taken from the orbital that it empties, in the distorted cell with that orbital filled, since r²SCAN would spread it out, and moves with the valence-band top from r²SCAN to HSE06.", "At a charge of −1, it has 2 O at 1.88 Å, where Zn had 2 O at 1.84 Å. At a charge of +1, it has 2 O at 1.81 to 1.87 Å, where Zn had 2 O at 1.84 Å, and two O have formed a bond of 1.55 Å. At a charge of 0 the defect has the localised hole. It is shared by two O, which close from 2.74 to 2.45 Å and hold 55% and 24% of its orbital.", "These energies put the crystal 63 meV per atom above its competing phases of other formulas, so it is taken as level with them, which narrows the chemical potentials' range or fixes them.", "At a charge of 0 the defect can capture an electron from the conduction-band bottom, which frees 3.63 eV. The atoms then move, by 2.7 amu^½ Å in mass-weighted distance, and give 1.30 eV to phonons, so the emission peaks at 2.33 eV. Of that relaxation, 0.38 eV is the correction for the cell's size, mostly for the ions' polarisation beyond it. The motion and its forces are only those within the cell. By the forces that set off that motion, the phonons' mean energy is 52 meV, and so the Huang–Rhys factor is 25. That makes the band 0.62 eV wide at half its height in the cold, and 0.70 eV at 300 K. The two states' parabolas cross 1.0 eV up, which is the classical barrier to capture without light. Any error in HSE06's gap passes into these energies. Stiff modes rule the phonons' mean energy, so the Huang–Rhys factor is a lower bound. The electron is taken from its band's edge, though by this method it first traps itself in this crystal, by 0.98 eV, which would lower the zero-phonon line by as much. In our tests in GaN, this method's emission peaks were 0.15 to 0.9 eV too low.", "By this method a hole also traps itself in the perfect crystal, by 0.57 eV, so no more than the rest of its depth binds it to the defect.", "These numbers aren't settled, and are only for information. Counted from the valence-band top, the runs put the level (+1/0) at 0.29 eV.", "O₂ is taken as no richer than at 1000 K and 1 bar, and all else is at 0 K. With the Fermi level less than 2.69 eV below the conduction-band bottom its energy is below zero, so it would form until it had pushed the Fermi level back. No growth is in equilibrium with so unstable a crystal. Its own atoms' chemical potentials are on average 0.06 eV higher than those that are used, and one element's may be many times that, which would shift the formation energies, but not the levels."]}, "run_times": {"this_property": ["Our DFT code, r²SCAN single point (14 atoms, 54 k-points): 9 s on 4 vCPUs (Intel Xeon).", "Our DFT code, HSE06 single point with band energies (14 atoms, 36 k-points, bands at 2 k-points): 43 s on 16 vCPUs (Intel Xeon).", "Our DFT code, r²SCAN single point with band energies (14 atoms, 108 k-points, bands at 4 k-points): 16 s on 4 vCPUs (Intel Xeon).", "Our DFT code, r²SCAN DFPT Γ-point phonons, permittivity and Born charges with their ground state (14 atoms, 54 k-points, further k-points of its own for the field's response): 34 s on 16 vCPUs (AMD EPYC).", "pydefect, finite-size charge corrections, 12 runs: 2 to 3 s each on 4 vCPUs, summing to 27 s.", "Its runs, timed or not, include those on the perfect crystal, and any on an element, but not those behind its hull of competing phases."]}}